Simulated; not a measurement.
{"formula": "MnCo3", "space_group": "I4/mmm", "property": "orbital make-up of the electronic states", "method": {"name": "r²SCAN, with Löwdin's projections of the states", "program": "our DFT code", "known_error": "In our tests on 61 crystals, our DFT code and VASP agreed within 0.05 eV on a centre and 1 point on a share nine times in ten, but another choice of orbitals often changes a share by 10 to 60% of itself, and typically moves a centre by 0.1 eV, or by 0.3 for an early metal's d and 0.7 for a metal's p."}, "notes": ["Our DFT code projects the states on free atoms' orbitals, made orthogonal by Löwdin's method, and our own script averages over energy, so counts and shares are approximate.", "A shell's centre is the mean energy of the middle 80% of its filled states, over all its element's atoms, and its marks are the means around their 10% and 90% points. Its count includes its share of the bonds, so a formally empty shell has one too.", "Energies are from the Fermi level, and states are counted down to −12 eV. A shell may have gaps between its marks, so its centre is a mean and needn't be a level. Weight in a distant band can pull a mark far out, and the centre too.", "Densities of states are of both spins, and are converged to about 5%, except beside narrow peaks and in dips. Those at the Fermi level are averaged over about 0.1 eV, so beside a steep edge they take in its tail.", "The rest of the states lies in shells that aren't named, such as most elements' outer s, or in no orbital, as between the atoms. Most metals' empty p shells aren't projected on, so their neighbours' counts and shares take in part of that weight.", "The remaining notes are on the crystal's structure and ground state.", "r²SCAN puts the magnetic metals Cr, Fe and Co too low in energy beside many of their compounds, so one that has been made can seem unstable, most of all where that element is among its competing phases.", "r²SCAN can give a metal moments that are too large, or that the real one lacks, and can choose the wrong order."], "caution": "The crystal's structure or ground state is in some doubt; see the notes after the results.", "values": {"filled_shells": {"Mn 3d": {"electrons_per_atom": 5.8, "centre_eV": -2.41, "lower_mark_eV": -4.8, "upper_mark_eV": -1.1}, "Co 3d": {"electrons_per_atom": 7.7, "centre_eV": -2.98, "lower_mark_eV": -5.0, "upper_mark_eV": -1.2}}, "states_at_the_fermi_level_per_eV_per_atom": 0.75, "mean_states_per_eV_per_atom_in_ranges_from_the_fermi_level": {"−1.5 to 0 eV": 0.94, "−0.3 to 0 eV": 0.46, "0 to 0.3 eV": 0.84, "0 to 1.5 eV": 0.89}, "shares_at_the_fermi_level_percent": {"Co 3d": 78, "Mn 3d": 10, "the rest": 12}, "states_at_the_fermi_level_per_eV_per_atom_of_its_element": {"Mn 3d": 0.31, "Co 3d": 0.78}}, "structure": {"cell": {"a": 4.019, "c": 11.407}, "sites": [["Mn", "4e", 0, 0, 0.1256], ["Co", "4c", 0, 0.5, 0], ["Co", "4d", 0, 0.5, 0.25], ["Co", "4e", 0, 0, 0.3763]], "relaxed_in": "r²SCAN", "starting_structure": "a calculated one from the Alexandria database"}, "ground_state": {"method": "r²SCAN", "program": "our DFT code", "energy_above_hull_meV_per_atom": 7, "magnetic_order": "ferromagnetic"}, "notes_on_the_results": {"notes": ["Within 1.5 eV of the Fermi level the density of states, per eV and atom and averaged over about 0.1 eV, is highest (2.13) at −1.30 eV. Within 1.5 eV of the Fermi level it is lowest (0.19) at −0.40 eV.", "The remaining notes are on the crystal's structure and ground state.", "The crystal's relaxation moved far from the starting structure."]}, "run_times": {"this_property": ["Our DFT code, r²SCAN single point with density of states (8 atoms, 9×9×9 k-mesh, 17×17×17 k-mesh for the density of states, spin-polarised): 44 s on 16 vCPUs (AMD EPYC)."]}}